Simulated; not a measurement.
{"material": "amorphous Si₇₃Al₂₂Ca₅ oxide", "nominal_atomic_percent": {"Al": 7.75, "Ca": 1.76, "O": 64.79, "Si": 25.7}, "how_its_cells_were_made": "The learned potential PET-MAD-S 1.6 cooled 6 melts of about 102 atoms (starting temperature 3800 to 4500 K) at 84 to 99 K/ps, with its pressure corrected to DFT's, to 45% of their starting temperature, and then to 300 K in a few ps. VASP, in r²SCAN+rVV10 without spin, then relaxed each glass's atoms and volume at 0 K. Springs kept the hot anions from pairing. So fast a quench leaves more disorder than a real glass has, and the composition may really crystallise or unmix.", "cell": "Number 2 of 6. One cell's values scatter about the glass's.", "atoms_in_the_cell": {"Al": 8, "Ca": 2, "O": 66, "Si": 26}, "structure": {"method": "A learned potential's quench, last relaxed in r²SCAN+rVV10 by our DFT code.", "cubic_cell_side_angstrom": 11.208, "positions_angstrom": {"Al": [[4.27, 5.33, 8.24], [10.82, 3.22, 2.34], [6.79, 2.31, 9.55], [3.4, 9.64, 9.34], [7.71, 8.38, 8.7], [5.43, 3.27, 1.01], [1.33, 7.19, 2.73], [9.43, 3.16, 11.18]], "Ca": [[7.7, 11.1, 11.13], [4.76, 8.03, 6.89]], "O": [[3.79, 3.8, 1.22], [6.84, 7.47, 9.91], [10.68, 1.86, 3.42], [3.73, 2.9, 4.84], [2.66, 6.11, 1.8], [9.26, 3.96, 1.71], [8.83, 7.27, 4.91], [10.76, 4.04, 4.51], [3.54, 1.02, 0.98], [1.89, 4.49, 10.81], [6.59, 9.36, 7.72], [6.97, 3.72, 8.57], [9.77, 1.83, 5.88], [1.1, 0.1, 1.26], [6.5, 7.09, 4.09], [4.16, 9.42, 5.02], [4.73, 7.47, 0.45], [3.68, 0.04, 9.8], [4.21, 8.04, 2.83], [8.16, 2.15, 10.63], [5.66, 10.77, 0.23], [10.47, 4.15, 10.23], [3.03, 0.47, 5.42], [7.55, 1.69, 4.41], [9.75, 10.78, 1.7], [1.97, 8.21, 3.99], [11.14, 9.87, 8.37], [5.91, 2.22, 2.31], [7.1, 4.55, 3.53], [8.31, 6.36, 2.28], [1.12, 4.02, 2.04], [0.83, 7.55, 7.51], [2.24, 1.59, 3.16], [10.53, 8.79, 10.73], [6.86, 4.35, 0.87], [6.07, 3.48, 6.15], [5.35, 0.34, 4.09], [1.04, 5.06, 8.4], [3.14, 6.53, 7.6], [3.79, 3.98, 7.26], [0.39, 6.51, 10.48], [8.08, 5.15, 6.46], [5.22, 11.19, 6.72], [4.51, 8.33, 9.24], [10.42, 0.12, 10.5], [8.32, 8.86, 2.89], [3.02, 10.35, 2.79], [4.69, 5.71, 9.86], [5.36, 2.16, 10.72], [8.69, 7.47, 7.6], [9.19, 10.86, 4.4], [8.61, 9.76, 9.4], [1.57, 5.51, 5.77], [10.59, 2.08, 0.87], [2.62, 9.56, 7.74], [5.15, 5.69, 2.38], [1.76, 8.71, 9.88], [7.41, 0.05, 2.44], [10.45, 5.97, 6.23], [4.75, 5.26, 4.93], [5.79, 5.84, 7.42], [7.88, 0.17, 6.59], [1.17, 2.25, 5.49], [6.67, 0.7, 8.84], [1.1, 8.13, 1.3], [0.15, 6.29, 3.58]], "Si": [[1.24, 8.92, 8.21], [6.79, 4.54, 7.21], [3.28, 9.03, 3.67], [10.82, 0.46, 0.84], [4.48, 11.02, 5.32], [8.58, 0.86, 5.33], [2.49, 0.46, 2.04], [6.63, 10.97, 7.53], [4.2, 6.83, 1.8], [2.37, 4.48, 1.15], [2.53, 1.84, 4.73], [4.53, 3.88, 5.84], [0.14, 5.5, 4.97], [10.18, 9.94, 9.67], [0.6, 4.99, 9.96], [6.5, 1.15, 3.29], [5.27, 7.2, 10.15], [0.69, 7.99, 10.99], [8.72, 10.42, 2.92], [1.61, 6.12, 7.3], [4.59, 0.63, 11.0], [10.89, 2.44, 4.9], [5.87, 5.6, 3.82], [8.94, 6.52, 6.36], [8.02, 7.4, 3.53], [7.84, 4.8, 2.06]]}}, "density": {"method": "The volume that VASP's r²SCAN+rVV10 gave after the learned potential's quench.", "known_error": "It was 4% from the measured density (root mean square) in 45 oxide glasses and dense films.", "g_per_cm3": 2.46}, "thermal_conductivity": {"method": "Calculated by the harmonic theory of Allen and Feldman, in r²SCAN+rVV10 without spin, by our plane-wave PAW DFT code. That relaxed the cell's atoms again at its volume, to 0.003 eV/Å, and found its force constants by perturbation theory, at 500 eV and Γ. They were interpolated to 4×4×4 wavevectors, with the long-ranged forces of the Born charges. A mode's diffusivity sums its couplings to the others by the heat flux, and we gave that sum's delta function a Gaussian's standard deviation of 1.5 meV, which is four spacings of the lower half of the modes. The modes have Bose–Einstein statistics, and the structure is frozen at every temperature. Anharmonicity, the long free paths of sound waves, any electrons' heat and a film's interfaces are left out.", "known_error": "It usually reads low, and it failed its check on films. For about 55 bulk oxide glasses at room temperature, it gave a median 0.8 of the measured value, and 0.65 to 1.1 for eight in ten. About a quarter of those were measured as diffusivities, which we multiplied by our own heat capacities. For 19 oxide and nitride films the median was 0.8 too, but that range was 0.5 to 1.6, and it predicted the changes between one laboratory's films no better than assuming none. In–Zn and In–Ga–Zn oxides read 0.45 to 0.75, and no oxide of Hf or Zr could be checked. Other temperatures are nearly unchecked, and the cold values can be much lower still, as Si₃N₄'s was at 100 K.", "at_300_k_w_per_m_k": 0.931, "along_x_y_and_z_at_300_k_w_per_m_k": [1.01, 0.931, 0.855], "by_temperature_w_per_m_k": {"100 K": 0.454, "150 K": 0.64, "200 K": 0.769, "250 K": 0.862, "300 K": 0.931, "400 K": 1.03, "500 K": 1.08, "600 K": 1.12}}, "dielectric_response": {"method": "Perturbation theory in r²SCAN+rVV10 by our DFT code, on a shifted 2×2×2 mesh, with the ions' part from the harmonic modes at Γ. One soft mode can dominate that part in a cell.", "known_error": "These weren't themselves checked against measurements. In 356 oxide cells both constants were a median 2% above those of a method in VASP, whose static constant erred by about 25% against measured oxides. That one was 1.6 to 1.8 times too high for five of nine films with much La or Zr, and only 0.4 to 0.6 of the four highest measured constants, those of Nb₂O₅, SrTa₂O₆, LaLuO₃ and a bismuth borate.", "electronic_dielectric_constant": 2.32, "static_dielectric_constant": 4.96, "mean_born_charges_e": {"Al": 2.68, "Ca": 2.34, "O": -1.65, "Si": 3.18}}, "run_times": ["r²SCAN+rVV10 relaxation, perturbation theory with a field and Allen–Feldman sums in our DFT code (102 atoms): 413 s on 16 vCPUs (AMD EPYC)."]}